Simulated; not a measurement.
{"formula": "BaZn2Sn2O7", "space_group": "I4/mmm", "property": "lattice thermal conductivity", "of": {"temperature_K": 300}, "method": {"name": "the phonons' Boltzmann equation with three-phonon, four-phonon and isotope scattering, and wave-like tunnelling between branches, on forces from r²SCAN", "program": "The DFT code, phono3py 4.13 and FourPhonon 1.3, with our own scripts for the force constants", "known_error": "In our tests near 300 K, some in PBEsol, crystals that were too anharmonic for this method or had imaginary modes came out at 0.3 to 4 times the measured value."}, "notes": ["The crystal is taken as perfectly ordered, and any mixing of its elements on one kind of site, as in a solid solution, would usually lower the conductivity, and greatly if their masses differ widely.", "Wavevectors q are in the reciprocal axes of the conventional cell.", "The values leave out spin–orbit coupling.", "The remaining notes are on the crystal's structure and ground state.", "The gap of an oxide of Zn, Cd, In or tetravalent Sn in r²SCAN is often half the real one."], "caution": "Some of these results are doubtful; see the notes after them.", "values": {"conductivity_W_per_m_K": null}, "structure": {"cell": {"a": 4.156, "c": 17.29}, "sites": [["Ba", "2a", 0, 0, 0], ["Zn", "4d", 0, 0.5, 0.25], ["Sn", "4e", 0, 0, 0.3831], ["O", "2b", 0, 0, 0.5], ["O", "4e", 0, 0, 0.2649], ["O", "8g", 0, 0.5, 0.1212]], "relaxed_in": "r²SCAN", "starting_structure": "a calculated one from the Alexandria database"}, "ground_state": {"method": "r²SCAN", "program": "dft", "energy_above_hull_meV_per_atom": 75, "magnetic_order": "none"}, "notes_on_the_results": {"notes": ["The conductivity isn't settled, since at 300 K the calculated widths of its phonons are on average 14.4% of their frequencies, and we trust this perturbation theory only up to 8%. The fitted force constants give no imaginary phonon.", "The solution itself came to 2.18 W/(m K), as a mean over directions. That and the figures below may be far off, and count as no values. In our tests, crystals that were too anharmonic mostly came out at 0.4 to 0.9 times their measured conductivities, but CuI at 4 times. The force constants were fitted to the forces in 76 randomly displaced supercells, with Born charges found by perturbation theory with r²SCAN.", "By direction, the solution came to 2.43 W/(m K) in the plane of a and b, and 1.70 along c.", "The heat capacity is 2.72 MJ/(m³ K). In displacements as large as classical thermal motion's, the cubic forces are 15% of the harmonic ones. The strongest bonds set that figure, which says little of a loosely held atom. Over all the modes, most of which carry little heat, the phonons' widths are on average 14.4% of their frequencies. Four-phonon collisions make 17% of the scattering of those that carry the heat.", "Half of the heat is carried by phonons below 54 cm⁻¹, and nine tenths below 326, in a spectrum that reaches 772. Half is carried by free paths of over 15 nm, in modes that hold 0.41% of the heat capacity. Half is carried by phonons that are faster than 3.1 km/s, and half by those that live longer than 5.3 ps. These medians follow whichever modes still carry the heat, so more scattering can raise them.", "By frequency, in steps of 50 cm⁻¹ from zero, the shares of the heat are 41, 24, 6, 10, 4, 4, 2, 2, 1 and 2%, with 5% above 500. By branch, counted from the lowest at each wavevector, the first 6 carry 12, 43, 8, 2, 2 and 1%, and the other 30 together 33%.", "These are the 8 modes with the largest shares of the heat on this mesh of 726 wavevectors, each with its number of equivalent wavevectors, its frequency, speed and lifetime, and their joint share: branch 2 at q = (1/11, 0, 0), ×4, 26 cm⁻¹, 3.5 km/s, 55 ps, 12.5%; branch 2 at q = (1/11, 0, 1/3), ×8, 34 cm⁻¹, 3.4 km/s, 23 ps, 8.3%; branch 1 at q = (1/11, 0, 0), ×4, 25 cm⁻¹, 3.4 km/s, 19 ps, 4.0%; branch 2 at q = (1/11, 0, 2/3), ×8, 51 cm⁻¹, 3.1 km/s, 15 ps, 3.4%; branch 2 at q = (0, 0, 1/3), ×2, 23 cm⁻¹, 3.5 km/s, 31 ps, 3.0%; branch 1 at q = (0, 0, 1/3), ×2, 23 cm⁻¹, 3.5 km/s, 31 ps, 3.0%; branch 2 at q = (1/11, 1/11, 0), ×4, 35 cm⁻¹, 3.2 km/s, 16 ps, 2.7%; branch 2 at q = (2/11, 0, 1/3), ×8, 54 cm⁻¹, 3.0 km/s, 11 ps, 2.5%. The modes nearest Γ also stand for the longer waves that the mesh misses, so their shares, and those of the lowest frequencies, depend on the mesh. The four-phonon rates are sampled at random, so the lifetime and share of a mode that is scattered mostly that way can be far off.", "It would be 27% higher without four-phonon scattering, the same with one isotope of each element, and the same by relaxation times, which treat every collision as resisting the flow. Tunnelling between modes gives 28% of it, or 0.62 W/(m K), which is left out of the shares of the heat above. Our own correction for the longest sound waves, which phono3py's mesh samples poorly, gives 12% of the conductivity. In grains of 100 nm, whose walls scatter every phonon, it is 1.77 W/(m K), or 81% as much. That includes 0.62 W/(m K) of tunnelling, which was calculated again with the walls' scattering added to the modes' widths. Of the heat in those grains, tunnelling aside, half is carried below 85 cm⁻¹ and nine tenths below 402, and the lowest three branches carry 50%. With tunnelling, the conductivity within such a grain is 2.00 W/(m K) along a, 2.00 along b and 1.30 along c. Tunnelling isn't calculated again for the mean values without four-phonon scattering and with one isotope of each element, but is held at 0.62 W/(m K).", "By the fitted force constants, the lowest optical mode at Γ is 103 cm⁻¹, moving the atoms mostly perpendicular to c, with 64% of its kinetic energy on Ba and 30% on Zn; and the lowest mode of the waves that double the cell, at the zone-boundary point q = (0, 0, 1), is 59 cm⁻¹, moving the atoms mostly perpendicular to c, with 50% of its kinetic energy on Ba and 39% on Sn. A mode can be low because its atoms are heavy, so these shares needn't show which atom is held most loosely.", "At 300 K its phonons are strongly damped. Heat then also shifts their frequencies, which is left out, and can change the value by a third or more.", "A separate calculation of its harmonic spectrum, by frozen waves, found no imaginary mode at its own wavevectors."]}, "run_times": {"this_property": ["Drawing of randomly displaced supercells: 2 s on 4 vCPUs (AMD EPYC).", "r²SCAN single point, 56 runs: from 6 s (48 atoms, 12 k-points) to 28 s (60 atoms, 2×2×2 k-mesh) on 16 vCPUs, summing to 12 min.", "r²SCAN single point, 24 runs: from 20 s to 39 s (both of those: 48 atoms, 2×2×2 k-mesh) on 4 vCPUs (Intel Xeon), summing to 12 min.", "r²SCAN DFPT permittivity and Born charges with their ground state (12 atoms, 100 k-points, further k-points of its own for the field's response): 13 s on 16 vCPUs (Intel Xeon).", "phono3py and FourPhonon, phonon Boltzmann transport with three-phonon scattering and randomly sampled four-phonon processes, after a fit of force constants to given forces (12 atoms, 726 three-phonon q-points): 3.7 min on 16 vCPUs (AMD EPYC).", "Together these used 5.1 vCPU-hours."]}}